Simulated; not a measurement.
{"material": "amorphous Si₇₈C₂₂ at 2.515 g/cm³", "nominal_atomic_percent": {"C": 22.0, "Si": 78.0}, "how_its_cells_were_made": "Learned potentials (NEPs) cooled 6 melts of about 100 atoms (starting temperature 3000 to 3300 K) at 6.6 to 29 K/ps, at the stated density. Of several coolings of each, the amorphous one of lowest energy was annealed by the learned potential PET-MAD. The amorphous ones were 5 from the NEP fitted to PBEsol. VASP, in r²SCAN+rVV10 without spin, then relaxed each glass's atoms at 0 K. Springs hindered gas molecules from forming while it was hot. The density is an input. So fast a quench leaves far more dangling bonds than a real film has, and the composition may really crystallise or unmix.", "remarks": ["Some of these results are doubtful; see the notes after them."], "cell": "Number 2 of 5. One cell's values scatter about the glass's.", "atoms_in_the_cell": {"C": 22, "Si": 78}, "structure": {"method": "A learned potential's quench, last relaxed in r²SCAN+rVV10 by our DFT code.", "cubic_cell_side_angstrom": 11.747, "positions_angstrom": {"C": [[3.31, 10.54, 1.19], [1.76, 11.26, 3.74], [6.27, 11.48, 1.2], [8.22, 10.71, 9.07], [3.51, 1.16, 5.77], [2.98, 9.69, 6.28], [0.91, 0.87, 1.01], [2.42, 2.48, 3.14], [1.14, 8.3, 3.86], [2.74, 7.49, 1.57], [3.17, 8.44, 10.47], [5.77, 11.2, 7.36], [5.36, 10.03, 10.42], [4.12, 9.08, 3.78], [0.23, 9.78, 1.36], [8.09, 9.12, 11.58], [2.71, 11.74, 10.23], [5.96, 1.11, 10.12], [1.77, 3.64, 11.74], [4.78, 0.74, 3.37], [3.9, 1.74, 0.58], [5.63, 8.45, 1.26]], "Si": [[3.75, 3.87, 3.14], [5.92, 9.59, 4.24], [3.52, 10.23, 11.03], [2.32, 1.89, 7.06], [10.1, 3.91, 7.09], [7.47, 5.27, 0.27], [6.9, 2.23, 8.89], [6.26, 9.45, 6.67], [0.85, 4.78, 1.13], [10.12, 7.93, 8.21], [0.97, 0.47, 10.89], [3.91, 11.33, 6.83], [3.34, 6.99, 11.66], [9.17, 1.95, 9.53], [0.76, 2.67, 4.06], [5.88, 3.99, 4.66], [11.4, 6.62, 0.48], [2.22, 11.68, 8.41], [11.1, 8.52, 4.39], [0.23, 0.39, 4.57], [1.29, 5.68, 6.5], [10.4, 9.77, 2.51], [9.21, 0.86, 11.57], [7.53, 4.53, 6.46], [1.9, 6.7, 4.5], [9.05, 0.28, 7.92], [4.17, 7.37, 4.63], [7.71, 3.22, 3.4], [1.53, 11.04, 1.84], [4.69, 3.4, 1.06], [6.38, 9.84, 0.26], [6.96, 3.2, 1.17], [10.38, 3.89, 9.44], [5.14, 1.74, 4.99], [6.28, 11.18, 9.25], [9.82, 6.61, 4.83], [7.55, 7.75, 10.29], [7.71, 6.8, 5.87], [6.92, 0.89, 6.67], [2.5, 5.78, 2.53], [0.97, 8.11, 1.91], [10.04, 0.17, 3.3], [11.54, 7.92, 10.18], [11.12, 3.55, 2.44], [11.19, 11.61, 6.83], [10.84, 1.42, 1.46], [0.93, 2.94, 10.19], [9.14, 10.45, 10.76], [10.76, 6.11, 6.88], [1.89, 7.98, 9.22], [6.62, 4.51, 8.62], [6.79, 8.08, 2.71], [5.76, 6.96, 0.08], [4.95, 8.32, 9.64], [3.04, 2.97, 8.95], [3.36, 4.69, 11.33], [4.29, 4.94, 9.1], [6.42, 11.58, 3.12], [0.65, 3.42, 6.26], [3.95, 8.9, 1.97], [8.07, 1.04, 4.28], [4.03, 1.4, 10.47], [8.72, 8.5, 1.52], [4.21, 8.24, 6.8], [3.03, 0.87, 3.98], [9.44, 4.89, 3.29], [6.95, 1.12, 0.08], [1.57, 9.62, 7.52], [2.2, 2.2, 1.22], [11.16, 9.32, 6.62], [2.45, 9.63, 4.45], [9.28, 6.26, 1.39], [3.01, 6.46, 7.88], [8.4, 5.45, 9.93], [7.98, 8.97, 8.27], [6.18, 6.34, 4.14], [11.48, 10.05, 11.2], [4.5, 0.27, 1.55]]}}, "density": {"method": "It's an input.", "g_per_cm3": 2.51}, "pressure": {"method": "The static pressure at that density, in r²SCAN+rVV10 by our DFT code.", "known_error": "It was within 1.5 GPa of VASP's in 19 films. It depends on the quench, and isn't a prediction of a deposited film's stress.", "gpa": -1.3}, "thermal_conductivity": {"method": "Calculated by the harmonic theory of Allen and Feldman, in r²SCAN+rVV10 without spin, by our plane-wave PAW DFT code. That relaxed the cell's atoms again at its volume, to 0.003 eV/Å, and found its force constants by perturbation theory, at 500 eV and the k-point (¼, ¼, ¼). They were interpolated to 4×4×4 wavevectors. The long-ranged forces of the Born charges are left out in this cell, where the filled and empty levels at that k-point, which may be a defect's, lie within 0.5 eV, and the levels there are smeared by 0.05 eV. A mode's diffusivity sums its couplings to the others by the heat flux, and we gave that sum's delta function a Gaussian's standard deviation of 1.3 meV, which is four spacings of the lower half of the modes. The modes have Bose–Einstein statistics, and the structure is frozen at every temperature. Anharmonicity, the long free paths of sound waves, any electrons' heat and a film's interfaces are left out.", "known_error": "It failed its check, and can read far too low. For 17 films of silicon nitride, silicon and carbon at room temperature, it gave a median 0.7 of the measured value, and 0.4 to 1.0 for eight in ten. It told them apart no better than one constant does. Hydrogenated silicon came out at a third of the measured value, and a bulk diamond-like carbon at under a tenth. Three carbon films read 0.8 to 1.5 at room temperature, and 0.4 to 0.9 at 100 K.", "cautions": ["Some of these results are doubtful; see the notes after them."], "at_300_k_w_per_m_k": 0.747, "along_x_y_and_z_at_300_k_w_per_m_k": [0.721, 0.745, 0.773], "by_temperature_w_per_m_k": {"100 K": 0.394, "150 K": 0.553, "200 K": 0.649, "250 K": 0.709, "300 K": 0.747, "400 K": 0.79, "500 K": 0.812, "600 K": 0.825}, "notes_on_the_results": {"cautions": ["In this cell, halving or doubling the Gaussian changes the value at 100 K by 14%."]}}, "notes_on_the_results": {"remarks": ["1 of the 6 melts ended with crystallites or stacked layers, and is left out."]}, "run_times": ["r²SCAN+rVV10 relaxation, perturbation theory and Allen–Feldman sums in our DFT code (100 atoms): 512 s on 16 vCPUs (AMD EPYC)."]}